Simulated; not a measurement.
{"formula": "Mg2Mn2Ta2O9", "space_group": "P-3c1", "property": "electronic permittivity and Born charges", "method": {"name": "HSE06 perturbation theory, with the ions held, on the structure from r²SCAN+U (U = 1.7 eV on Mn), in its magnetic order", "program": "dft", "known_error": "In our tests of HSE06 on 15 magnetic insulators, beside four in which it gave no value or didn't finish, the electronic permittivity was typically 6% from the measured one, and no crystal's mean error was much over 10%, except in two compounds of Eu, whose values were 20 and 51% too high."}, "notes": ["The indices and the reflectance, at normal incidence, hold well below the gap and above the vibrations, and the polarisability is by Clausius and Mossotti's relation. A single permittivity is a mean over directions, and the single index and the reflectance follow from the mean electronic permittivity. The principal indices are listed lowest first, and the birefringence is their spread.", "Tensors have x along a and y in the plane of a and b, and a Born tensor is that of the atom at its site's listed position, with a row for each direction of the field. An element's sites are numbered in the structure's order.", "The structure's stability wasn't tested in HSE06.", "The values leave out spin–orbit coupling.", "The remaining notes are on the crystal's structure and ground state.", "In our tests on oxides of divalent Mn or Ni, the gap in r²SCAN with a U was mostly too narrow, by up to 1.8 eV.", "r²SCAN+U can choose the wrong magnetic order, or give one to a crystal that really has none."], "caution": "Some of these results are doubtful; see the notes after them.", "structure": {"cell": {"a": 5.226, "c": 14.313}, "sites": [["Mg", "4d", "1/3", "2/3", 0.1907], ["Mn", "4d", "1/3", "2/3", 0.4794], ["Ta", "4c", 0, 0, 0.1456], ["O", "6f", 0.288, 0, 0.25], ["O", "12g", 0.0359, 0.3442, 0.5882]], "relaxed_in": "r²SCAN+U (U = 1.7 eV on Mn)", "starting_structure": "a calculated one from the Materials Project"}, "values": {"electronic_permittivity": 3.93, "refractive_index": 1.98, "principal_refractive_indices": [1.976, 1.987, 1.987], "birefringence": 0.011, "reflectance_below_the_gap": 0.109, "electronic_polarisability_Å3_per_formula_unit": 20.0, "electronic_permittivity_tensor": [[3.95, 0, 0], [0, 3.95, 0], [0, 0, 3.91]], "born_charges_e": [{"site": "Mg", "mean": 2.17, "tensor": [[2.34, -0.09, 0], [0.09, 2.34, 0], [0, 0, 1.84]]}, {"site": "Mn", "mean": 2.63, "tensor": [[2.62, 0.06, 0], [-0.06, 2.62, 0], [0, 0, 2.65]]}, {"site": "Ta", "mean": 5.48, "tensor": [[5.41, 0.04, 0], [-0.04, 5.41, 0], [0, 0, 5.63]]}, {"site": "O1", "mean": -2.27, "tensor": [[-2.66, 0, 0], [0, -1.47, -0.17], [0, -0.2, -2.69]]}, {"site": "O2", "mean": -2.29, "tensor": [[-1.85, 0.67, -0.49], [0.6, -3.0, 0.83], [-0.59, 0.89, -2.03]]}]}, "ground_state": {"method": "r²SCAN+U", "program": "dft", "energy_above_hull_meV_per_atom": 0, "magnetic_order": "antiferromagnetic"}, "notes_on_the_results": {"notes": ["Those differ slightly, which adds to the error of any difference between the runs, and can by itself fail a check.", "The field's k-mesh was a little too coarse. So HSE06's response is corrected by half of the change that PBEsol+U shows from that mesh to a converged one, since HSE06's electronic permittivity changed by about that share in our tests. Uncorrected, the mean electronic permittivity is 3.91."]}, "run_times": {"this_property": ["HSE06 single point (30 atoms, 9 k-points, spin-polarised): 53 s on 16 vCPUs (Intel Xeon).", "HSE06 DFPT permittivity and Born charges with their ground state (30 atoms, 9 k-points, spin-polarised): 6.0 min on 32 vCPUs (AMD EPYC).", "PBEsol+U single point (30 atoms, 36 k-points, spin-polarised): 20 s on 4 vCPUs (AMD EPYC).", "PBEsol+U single point (30 atoms, 144 k-points, spin-polarised): 27 s on 16 vCPUs (Intel Xeon).", "PBEsol+U single point with band energies, 2 runs (30 atoms, 144 k-points, spin-polarised): 38 s (bands at 16 k-points) and 46 s (bands at 49 k-points) on 16 vCPUs (Intel Xeon).", "PBEsol+U DFPT permittivity and Born charges with their ground state (30 atoms, 9 k-points, spin-polarised): 51 s on 16 vCPUs (Intel Xeon).", "PBEsol+U DFPT permittivity and Born charges with their ground state (30 atoms, 36 k-points, further k-points of its own for the field's response, spin-polarised): 62 s on 16 vCPUs (Intel Xeon).", "Together these used 4.5 vCPU-hours."]}}